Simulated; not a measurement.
{"formula": "K3La2DyTe6", "space_group": "C2/m", "property": "orbital make-up of the electronic states", "method": {"name": "r²SCAN+rVV10, with Löwdin's projections of the states", "program": "our DFT code", "known_error": "In our tests on 61 crystals, our DFT code and VASP agreed within 0.05 eV on a centre and 1 point on a share nine times in ten, but another choice of orbitals often changes a share by 10 to 60% of itself, and typically moves a centre by 0.1 eV, or by 0.3 for an early metal's d and 0.7 for a metal's p."}, "notes": ["Our DFT code projects the states on free atoms' orbitals, made orthogonal by Löwdin's method, and our own script averages over energy, so counts and shares are approximate.", "A shell's centre is the mean energy of the middle 80% of its filled states, over all its element's atoms, and its marks are the means around their 10% and 90% points. Its count includes its share of the bonds, so a formally empty shell has one too.", "Energies are from the valence-band top, and states are counted down to −12 eV, or −17 for K 3p, La 5d, Dy 5d, Te 5s and Te 5p. A shell may have gaps between its marks, so its centre is a mean and needn't be a level. Weight in a distant band can pull a mark far out, and the centre too.", "The shares of the highest filled and the lowest empty state are means over any states that are degenerate with them. Those within 0.3 eV can differ, since a flatter band nearby can outweigh that state.", "The rest of the states lies in shells that aren't named, such as most elements' outer s, or in no orbital, as between the atoms. Most metals' empty p shells aren't projected on, so their neighbours' counts and shares take in part of that weight.", "The d shells of La and Dy are wide enough to take in part of the neighbours' states, so their weight in the filled states can be too high.", "The f shell of La is empty in the free atom, so its count is mixed in from other states, and its weight in the filled states depends much on the projection.", "r²SCAN puts the empty f levels of La too low, so their share of the lowest empty states can be too high.", "These states are calculated without spin–orbit coupling, which would split Te 5p.", "The remaining notes are on the crystal's structure and ground state.", "Dy is calculated as trivalent, with its 4f electrons held in the core, so their moment and levels are left out. Its PAW file is pslibrary's, regenerated with an added f projector that was set by agreement with VASP.", "The gap in r²SCAN+rVV10 is typically 20 to 30% too narrow, by our tests.", "With spin–orbit coupling a gap in r²SCAN+rVV10 is usually too narrow, so it needn't be nearer the real one than the gap without.", "The ground state's values with spin–orbit coupling are our DFT code's without it, plus the changes that VASP finds in r²SCAN, since our DFT code can't add it with our PAW files that hold 4f electrons in the core."], "caution": "The crystal's structure or ground state is in some doubt; see the notes after the results.", "values": {"filled_shells": {"K 3p": {"electrons_per_atom": 6.0, "centre_eV": -13.5, "lower_mark_eV": -13.6, "upper_mark_eV": -13.4}, "La 5d": {"electrons_per_atom": 1.8, "centre_eV": null, "lower_mark_eV": null, "upper_mark_eV": -1.0}, "La 4f": {"electrons_per_atom": 0.2, "centre_eV": -0.8, "lower_mark_eV": -2.9, "upper_mark_eV": -0.3}, "Dy 5d": {"electrons_per_atom": 1.8, "centre_eV": null, "lower_mark_eV": null, "upper_mark_eV": -1.1}, "Te 5s": {"electrons_per_atom": 1.7, "centre_eV": -9.78, "lower_mark_eV": -10.1, "upper_mark_eV": -9.6}, "Te 5p": {"electrons_per_atom": 4.8, "centre_eV": -1.37, "lower_mark_eV": -2.4, "upper_mark_eV": -0.5}}, "shares_within_0.3_eV_of_the_valence_band_top_percent": {"Te 5p": 90, "La 4f": 5, "La 5d": 2, "Dy 5d": 1, "the rest": 2}, "shares_within_0.3_eV_of_the_conduction_band_bottom_percent": {"La 5d": 55, "Dy 5d": 21, "Te 5p": 7, "La 4f": 3, "the rest": 14}, "shares_of_the_highest_filled_state_percent": {"Te 5p": 92, "La 4f": 7, "the rest": 1}, "shares_of_the_lowest_empty_state_percent": {"La 5d": 56, "Dy 5d": 23, "Te 5p": 6, "the rest": 15}}, "structure": {"cell": {"a": 7.981, "b": 13.825, "c": 8.514, "beta": 108.24}, "sites": [["K", "2a", 0, 0, 0], ["K", "4g", 0, 0.33, 0], ["La", "4h", 0, 0.1662, 0.5], ["Dy", "2d", 0, 0.5, 0.5], ["Te", "4i", 0.2513, 0, 0.718], ["Te", "8j", 0.2332, 0.339, 0.717]], "relaxed_in": "r²SCAN+rVV10", "starting_structure": "a calculated one from the Alexandria database"}, "ground_state": {"method": "r²SCAN+rVV10", "program": "our DFT code", "energy_above_hull_meV_per_atom": 5, "magnetic_order_without_4f_moments": "none"}, "notes_on_the_results": {"notes": ["Part of La 5d lies far down, among the s bands, which pull its lower mark down to −8.4 eV, and can pull its centre too, which comes out at −2.16 eV, so neither is given as a value.", "Part of Dy 5d lies far down, among the s bands, which pull its lower mark down to −8.4 eV, and can pull its centre too, which comes out at −2.14 eV, so neither is given as a value.", "The highest energy at which K 3p holds most of the states is −13.42 eV, and the next band begins 3.00 eV above that.", "The remaining notes are on the crystal's structure and ground state.", "The ground state's band edges weren't searched for again with spin–orbit coupling, so its gap with that may be too wide."]}, "run_times": {"this_property": ["Our DFT code, r²SCAN+rVV10 single point with density of states (12 atoms, 48 k-points, 567-point k-mesh for the density of states): 66 s on 16 vCPUs (Intel Xeon)."]}}